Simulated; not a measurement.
{"formula": "PdSb", "space_group": "P6_3/mmc", "property": "relaxed structure and formation energy", "method": {"name": "r²SCAN", "program": "dft", "known_error": "On compounds other than oxides and halides in our tests, it missed measured formation enthalpies by 0.06 eV per atom and volumes by 1.6% on average."}, "notes": ["A learned potential took the relaxation's first steps, and DFT finished it. No distortion of lower symmetry was looked for, except any that an order of spins or orbitals brings, so the crystal may be unstable against one.", "The values with spin–orbit coupling rest on a further run, with no atom moved. All the others leave it out.", "The hull is built from a list of measured and predicted phases of these elements, in the same method. Most of those were relaxed by a learned potential and then loosely by DFT, which in a few left the potential's cell as it was.", "In our tests the cohesive energies of 22 transition metals missed by 0.4 eV per atom on average, and a compound carries its elements' errors in proportion.", "The states at the Fermi level are averaged over about 0.1 eV."], "values": {"formation_energy_eV_per_atom": -0.429, "energy_above_hull_meV_per_atom": 0, "cohesive_energy_eV_per_atom": 3.75, "band_gap_eV": 0.0, "states_at_fermi_level_per_eV_per_atom": 0.41, "unenhanced_sommerfeld_coefficient_mJ_per_K2_per_mol_of_atoms": 0.96, "density_g_per_cm3": 9.19, "volume_Å3_per_atom": 20.63, "magnetic_order": "none", "formation_energy_with_spin_orbit_eV_per_atom": -0.422, "band_gap_with_spin_orbit_eV": 0.0, "states_at_fermi_level_with_spin_orbit_per_eV_per_atom": 0.41, "dimensions_of_bonding": 3, "is_polar": false, "nearest_neighbours_Å": {"Pd–Sb": 2.76}, "neighbours": {"Pd": "6 Sb at 2.76 Å and 2 Pd at 2.82 Å", "Sb": "6 Pd at 2.76 Å"}, "shortest_distances_of_other_pairs_Å": {"Sb–Sb": 3.69}, "lowest_mixture_of_other_formulas": [{"formula": "Pd3Sb2", "space_group": "Ibam", "share_of_atoms": 0.625, "formation_energy_eV_per_atom": -0.428, "structure_is_by_analogy": true}, {"formula": "PdSb2", "space_group": "Pa-3", "share_of_atoms": 0.375, "formation_energy_eV_per_atom": -0.344, "structure_is_from": "the Materials Project"}], "energy_above_that_mixture_meV_per_atom": -33}, "measured": ["Measured at an unlisted temperature: a = 4.075 Å and c = 5.591 Å (Kim and Chao, Canadian Mineralogist 29, 401, 1991; COD 1538673). The relaxed volume is 2.6% larger.", "The measured melting point is about 1078 K (quoted by Das et al., arXiv:0912.1550, 2009).", "Measured: band gap 0 eV (B8_1, a metal, no gap).", "Measured: density 9.41 g/cm³ (sudburyite, X-ray density).", "Measured: density 9.41 g/cm³ (sudburyite, calculated from X-ray cell).", "Measured: volume 20.10 Å³/atom (diffraction)."], "structure": {"cell": {"a": 4.11, "c": 5.641}, "sites": [["Pd", "2a", 0, 0, 0], ["Sb", "2c", "1/3", "2/3", 0.25]], "relaxed_in": "r²SCAN", "before_relaxation": {"source": "a measured one from the Crystallography Open Database", "space_group": "P6_3/mmc", "cell": {"a": 4.075, "c": 5.591}, "sites": [["Pd", "2a", 0, 0, 0], ["Sb", "2c", "1/3", "2/3", 0.25]]}}, "notes_on_the_results": {"notes": ["The formation energy is relative to fcc Pd (ferromagnetic in r²SCAN, unlike the real metal; the moments lower it by about 10 meV per atom) and rhombohedral Sb.", "Learned potentials relaxed some other structures of this formula and put them higher, and DFT didn't calculate them. The nearest are in space groups P2_1/c and Cmc2_1, and are estimated to lie about 85 and 100 meV per atom higher.", "The relaxed crystal is itself among the listed phases, one from the Materials Project, and the Materials Project or the COD lists a sample in its space group.", "No lower state came from starting with parallel spins."]}, "run_times": {"relaxation_and_ground_state": ["r²SCAN single point, 4 runs (4 atoms): from 2 s (567 k-points, light settings) to 17 s (567 k-points, spin-polarised, light settings) on 4 vCPUs, summing to 32 s.", "r²SCAN relaxation (4 atoms, 567 k-points, 6 steps): 11 s on 4 vCPUs (AMD EPYC).", "r²SCAN relaxation (4 atoms, 3,072 k-points, 5 steps): 17 s on 16 vCPUs (AMD EPYC).", "r²SCAN single point with band energies (4 atoms, 700 k-points, bands at 218 k-points): 6 s on 4 vCPUs (AMD EPYC).", "r²SCAN single point with density of states (4 atoms, 1,960 k-points): 7 s on 4 vCPUs (AMD EPYC).", "r²SCAN+SOC single point with density of states (4 atoms, 1,960 k-points): 17 s on 16 vCPUs (AMD EPYC).", "Together these used 13 vCPU-minutes."]}}